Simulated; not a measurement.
{"formula": "MgNiAl4", "space_group": "Pmma", "property": "plasma frequency and Fermi velocity", "method": {"name": "r²SCAN", "program": "The DFT code and BoltzTraP2 26.3.1", "known_error": "In our tests on 28 metals, its plasma frequencies missed the measured ones by 13% in the median and were mostly too high, most of all in the magnets Fe and FeSn, at 1.7 and 2.6 times the measured."}, "notes": ["BoltzTraP2 interpolated the bands from 475 irreducible k-points. The sums over the Fermi surface are at 300 K, without spin–orbit coupling. The plasma frequency is Drude's, unscreened. All electrons are taken to have one mean free path λ, which isn't calculated. Correlations that make electrons heavier are left out."], "structure": {"cell": {"a": 7.68, "b": 3.865, "c": 6.524}, "sites": [["Mg", "2e", 0.25, 0, 0.4042], ["Ni", "2e", 0.25, 0, 0.7997], ["Al", "2a", 0, 0, 0], ["Al", "2f", 0.25, 0.5, 0.0588], ["Al", "4j", 0.0637, 0.5, 0.6945]], "relaxed_in": "r²SCAN", "starting_structure": "a calculated one from the Alexandria database"}, "values": {"plasma_frequency_eV": 5.05, "rms_fermi_velocity_1e5_m_per_s": 7.61, "resistivity_times_mean_free_path_1e-16_ohm_m2": 16.0, "lowest_plasma_frequency_eV": 4.38, "highest_plasma_frequency_eV": 5.6, "resistivity_times_mean_free_path_along_best_axis_1e-16_ohm_m2": 13.6, "resistivity_times_mean_free_path_along_worst_axis_1e-16_ohm_m2": 22.3}, "ground_state": {"method": "r²SCAN", "program": "dft", "energy_above_hull_meV_per_atom": 0, "magnetic_order": "none"}, "notes_on_the_results": {"notes": ["The plasma frequency is 5.60 eV along b, 5.11 along c and 4.38 along a, with a root mean square of 5.05. On their own k-mesh, these sums have 0.27 states per eV and atom at the Fermi level.", "The resistivity times λ is 13.6 × 10⁻¹⁶ Ω m² along b, 14.5 along c and 22.3 along a, with a harmonic mean of 16.0."]}, "run_times": {"this_property": ["r²SCAN single point with band energies, 4 runs (12 atoms, 240 k-points): from 8 s (bands at 84 k-points) to 12 s (bands at 320 k-points) on 16 vCPUs (AMD EPYC), summing to 37 s.", "BoltzTraP2, band interpolation and Boltzmann transport, 3 runs (12 atoms, 7 bands): from 10 s (184 irreducible k-points) to 13 s (84 irreducible k-points) on 4 vCPUs (AMD EPYC), summing to 34 s.", "r²SCAN single point with band energies (12 atoms, 240 k-points, bands at 320 k-points): 10 s on 16 vCPUs (AMD EPYC).", "Together these used 15 vCPU-minutes."]}}